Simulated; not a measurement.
{"formula": "La4Ti3O12", "space_group": "P-1", "property": "electric field gradients and quadrupole couplings", "method": {"name": "r²SCAN", "program": "dft", "known_error": "In our tests on 74 crystals, 83 quadrupole couplings of various elements lay typically 10% from the measured ones, and within 25% four times in five, though small ones can be far off."}, "notes": ["The gradients are for atoms at rest. Vzz is the tensor's principal value of largest size. A coupling is the size of eQVzz/h, for the isotope's tabulated quadrupole moment Q (Stone, IAEA, INDC(NDS)-0833, 2021). A site's number counts its element's sites in the structure's order.", "The remaining notes are on the crystal's structure and ground state.", "In a wide-gap oxide of Ti, V, Nb, Ta, Mo or W, the gap in r²SCAN is typically 0 to 15% below the measured edge of absorption, by our tests."], "caution": "Some of these results are doubtful; see the notes after them.", "values": {"sites": {"La1": {"Vzz_1e21_V_per_m2": -21.1, "asymmetry": 0.36, "Vzz_axis": "at 45° to its shortest bond (to O)", "isotope": "139La", "quadrupole_coupling_size_MHz": 105, "highest_NQR_line_MHz": 22.3}, "La2": {"Vzz_1e21_V_per_m2": 9.57, "asymmetry": 0.28, "Vzz_axis": "at 70° to its shortest bond (to O)", "isotope": "139La", "quadrupole_coupling_size_MHz": 47.7, "highest_NQR_line_MHz": 10.1}, "La3": {"Vzz_1e21_V_per_m2": -11.0, "asymmetry": 0.57, "Vzz_axis": "at 26° to its shortest bond (to O)", "isotope": "139La", "quadrupole_coupling_size_MHz": 54.7, "highest_NQR_line_MHz": 11.3}, "La4": {"Vzz_1e21_V_per_m2": 15.4, "asymmetry": 0.76, "Vzz_axis": "at 47° to its shortest bond (to O)", "isotope": "139La", "quadrupole_coupling_size_MHz": 76.5, "highest_NQR_line_MHz": 15.4}, "Ti1": {"Vzz_1e21_V_per_m2": 2.31, "asymmetry": 0.91, "isotope": "49Ti", "quadrupole_coupling_size_MHz": 13.8, "highest_NQR_line_MHz": 2.69}, "Ti2": {"Vzz_1e21_V_per_m2": -4.32, "asymmetry": 0.3, "isotope": "49Ti", "quadrupole_coupling_size_MHz": 25.8, "highest_NQR_line_MHz": 5.47}, "Ti3": {"Vzz_1e21_V_per_m2": 6.47, "asymmetry": 0.2, "isotope": "49Ti", "quadrupole_coupling_size_MHz": 38.7, "highest_NQR_line_MHz": 8.25}, "O1": {"Vzz_1e21_V_per_m2": 1.16, "asymmetry": 0.7, "isotope": "17O", "quadrupole_coupling_size_MHz": 0.721, "highest_NQR_line_MHz": 0.2}, "O2": {"Vzz_1e21_V_per_m2": 1.92, "asymmetry": 0.38, "isotope": "17O", "quadrupole_coupling_size_MHz": 1.19, "highest_NQR_line_MHz": 0.347}, "O3": {"Vzz_1e21_V_per_m2": -2.62, "asymmetry": 0.65, "isotope": "17O", "quadrupole_coupling_size_MHz": 1.62, "highest_NQR_line_MHz": 0.456}, "O4": {"Vzz_1e21_V_per_m2": -2.18, "asymmetry": 0.82, "isotope": "17O", "quadrupole_coupling_size_MHz": 1.35, "highest_NQR_line_MHz": 0.367}, "O5": {"Vzz_1e21_V_per_m2": -1.93, "asymmetry": 0.45, "isotope": "17O", "quadrupole_coupling_size_MHz": 1.2, "highest_NQR_line_MHz": 0.346}, "O6": {"Vzz_1e21_V_per_m2": -1.2, "asymmetry": 0.4, "isotope": "17O", "quadrupole_coupling_size_MHz": 0.745, "highest_NQR_line_MHz": 0.217}, "O7": {"Vzz_1e21_V_per_m2": 1.75, "asymmetry": 0.96, "isotope": "17O", "quadrupole_coupling_size_MHz": 1.09, "highest_NQR_line_MHz": 0.289}, "O8": {"Vzz_1e21_V_per_m2": -1.25, "asymmetry": 0.44, "isotope": "17O", "quadrupole_coupling_size_MHz": 0.773, "highest_NQR_line_MHz": 0.224}, "O9": {"Vzz_1e21_V_per_m2": -1.25, "asymmetry": 0.39, "isotope": "17O", "quadrupole_coupling_size_MHz": 0.775, "highest_NQR_line_MHz": 0.226}, "O10": {"Vzz_1e21_V_per_m2": -2.96, "asymmetry": 0.92, "isotope": "17O", "quadrupole_coupling_size_MHz": 1.83, "highest_NQR_line_MHz": 0.49}, "O11": {"Vzz_1e21_V_per_m2": -1.45, "asymmetry": 0.16, "isotope": "17O", "quadrupole_coupling_size_MHz": 0.895, "highest_NQR_line_MHz": 0.267}, "O12": {"Vzz_1e21_V_per_m2": -2.19, "asymmetry": 0.84, "isotope": "17O", "quadrupole_coupling_size_MHz": 1.35, "highest_NQR_line_MHz": 0.367}}}, "structure": {"cell": {"a": 6.61, "b": 6.681, "c": 13.215, "alpha": 98.2, "beta": 106.59, "gamma": 95.75}, "sites": [["La", "2i", 0.1134, 0.1314, 0.4108], ["La", "2i", 0.2392, 0.4113, 0.6923], ["La", "2i", 0.2099, 0.396, 0.1767], ["La", "2i", 0.3754, 0.7203, 0.9631], ["Ti", "2i", 0.0468, 0.1607, 0.888], ["Ti", "2i", 0.3188, 0.6389, 0.4418], ["Ti", "2i", 0.505, 0.9822, 0.7021], ["O", "2i", 0.0385, 0.7621, 0.9965], ["O", "2i", 0.0926, 0.4039, 0.8445], ["O", "2i", 0.1031, 0.4291, 0.3377], ["O", "2i", 0.094, 0.7804, 0.4552], ["O", "2i", 0.1673, 0.0225, 0.2211], ["O", "2i", 0.2381, 0.0565, 0.6832], ["O", "2i", 0.4513, 0.5454, 0.1058], ["O", "2i", 0.342, 0.441, 0.5333], ["O", "2i", 0.2976, 0.0696, 0.9363], ["O", "2i", 0.3949, 0.7249, 0.3204], ["O", "2i", 0.455, 0.7601, 0.7703], ["O", "2i", 0.494, 0.1438, 0.4256]], "relaxed_in": "r²SCAN", "starting_structure": "a guess, made by putting other elements into a known structure and scaling its cell"}, "ground_state": {"method": "r²SCAN", "program": "dft", "energy_above_hull_meV_per_atom": 101, "magnetic_order": "none"}, "notes_on_the_results": {"notes": ["Where the asymmetry is near 1, Vzz's sign and axis say little.", "The remaining notes are on the crystal's structure and ground state.", "The crystal's relaxation moved far from the starting structure.", "Another structure of this formula, a measured one (COD 1526720) in space group R-3, lies 92 meV per atom below the crystal."]}, "run_times": {"this_property": ["r²SCAN single point with electric field gradients (38 atoms, 90 k-points): 33 s on 16 vCPUs (AMD EPYC)."]}}